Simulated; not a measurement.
{"material": "amorphous Sb₅₀Ga₁₃Si₇S₃₀", "nominal_atomic_percent": {"Ga": 13.0, "S": 30.0, "Sb": 50.0, "Si": 7.0}, "how_its_cells_were_made": "A learned potential (a NEP) cooled 6 melts of about 100 atoms (starting temperature 1200 K) at 0.7 K/ps, under 0.3 GPa, and another, PET-MAD, annealed them. VASP, in r²SCAN+rVV10 without spin, then relaxed each glass's atoms and volume at 0 K. The melts were cooled under a load, which was chosen to bring six trial glasses near their measured densities. So fast a quench leaves more disorder than a real glass has, and the composition may really crystallise or unmix.", "caution": "Some of these results are doubtful; see the notes after them.", "cell": "Number 4 of 6. One cell's values scatter about the glass's.", "atoms_in_the_cell": {"Ga": 13, "S": 31, "Sb": 51, "Si": 7}, "structure": {"method": "A learned potential's quench, last relaxed in r²SCAN+rVV10 by our DFT code.", "cubic_cell_side_angstrom": 14.164, "positions_angstrom": {"Ga": [[2.01, 8.35, 4.28], [2.05, 0.39, 9.66], [5.7, 4.28, 13.06], [8.08, 12.03, 2.77], [10.6, 13.1, 5.72], [13.43, 5.52, 3.55], [12.89, 0.72, 7.64], [2.53, 4.82, 3.08], [6.29, 1.08, 3.91], [1.47, 13.2, 0.73], [13.61, 11.94, 7.94], [0.31, 2.19, 2.21], [1.93, 12.85, 4.17]], "S": [[4.1, 8.73, 3.52], [10.77, 0.71, 8.61], [7.08, 13.98, 2.14], [14.02, 13.82, 9.37], [4.24, 1.91, 3.32], [2.38, 4.22, 5.25], [12.91, 13.22, 6.1], [4.0, 12.55, 3.22], [6.9, 10.99, 4.43], [7.75, 2.38, 7.64], [4.71, 5.36, 2.31], [10.08, 1.16, 5.28], [7.94, 5.66, 6.02], [0.53, 14.06, 2.71], [13.6, 2.6, 6.71], [11.74, 6.78, 2.7], [7.26, 3.18, 3.57], [3.64, 13.05, 9.12], [2.21, 7.61, 6.41], [4.29, 11.12, 6.37], [13.36, 5.8, 5.8], [6.09, 14.07, 5.81], [1.27, 5.23, 8.34], [5.92, 2.61, 0.4], [2.05, 3.34, 1.44], [12.92, 3.33, 3.32], [1.37, 10.8, 7.7], [2.14, 13.95, 6.13], [10.55, 4.02, 7.4], [2.52, 2.23, 8.45], [1.18, 6.65, 2.78]], "Sb": [[7.93, 7.06, 2.06], [5.06, 6.3, 8.73], [8.87, 1.38, 0.7], [7.46, 13.08, 9.17], [11.75, 10.14, 8.35], [4.82, 10.29, 0.6], [9.71, 11.84, 10.53], [1.73, 10.5, 0.69], [9.9, 5.19, 3.15], [13.05, 1.8, 14.0], [13.37, 3.18, 10.48], [8.83, 7.94, 8.62], [12.7, 8.96, 5.84], [10.07, 9.36, 4.83], [5.46, 5.24, 6.01], [5.29, 2.81, 10.84], [3.78, 5.93, 13.98], [3.79, 0.21, 0.21], [14.03, 13.54, 12.81], [3.3, 8.78, 10.85], [11.47, 1.17, 11.52], [7.94, 5.84, 13.58], [4.48, 12.2, 12.61], [9.01, 12.79, 13.18], [7.84, 10.64, 0.5], [6.92, 0.48, 11.55], [8.27, 9.41, 11.04], [5.87, 10.73, 9.98], [5.97, 7.89, 4.82], [11.84, 12.4, 0.05], [12.28, 5.59, 13.46], [0.41, 10.53, 4.2], [10.66, 11.88, 3.37], [0.9, 3.59, 12.72], [1.88, 10.99, 11.98], [2.87, 1.55, 11.98], [7.65, 5.57, 9.83], [9.35, 11.12, 7.02], [10.01, 8.92, 1.23], [6.22, 8.77, 7.76], [11.3, 0.36, 1.88], [11.69, 5.48, 10.62], [8.97, 2.49, 11.9], [13.55, 7.57, 9.86], [9.92, 4.12, 0.46], [1.55, 6.62, 11.59], [0.13, 7.78, 13.78], [5.27, 8.17, 12.88], [10.42, 7.77, 12.79], [12.82, 9.43, 11.99], [13.05, 10.26, 1.69]], "Si": [[0.66, 3.18, 8.31], [8.45, 4.41, 7.66], [9.81, 2.01, 7.18], [1.25, 5.74, 6.25], [2.8, 12.33, 7.3], [5.51, 3.29, 2.37], [5.3, 12.32, 4.9]]}}, "density": {"method": "The volume that VASP's r²SCAN+rVV10 gave after the learned potential's quench.", "known_error": "It was about 4% under the measured density in 32 chalcogenide glasses and films.", "g_per_cm3": 4.85}, "thermal_conductivity": {"method": "Calculated by the harmonic theory of Allen and Feldman, in r²SCAN+rVV10 without spin, by our plane-wave PAW DFT code. That relaxed the cell's atoms again at its volume, to 0.003 eV/Å, and found its force constants by perturbation theory, at 420 eV and Γ. They were interpolated to 4×4×4 wavevectors. The long-ranged forces of the Born charges are left out in this cell, where the filled and empty levels at that k-point, which may be a defect's, lie within 0.5 eV, and the levels there are smeared by 0.05 eV. A mode's diffusivity sums its couplings to the others by the heat flux, and we gave that sum's delta function a Gaussian's standard deviation of 0.46 meV, which is four spacings of the lower half of the modes. The modes have Bose–Einstein statistics, and the structure is frozen at every temperature. Anharmonicity, the long free paths of sound waves, any electrons' heat and a film's interfaces are left out.", "known_error": "It usually reads low, and it failed its check on changes. For about 35 chalcogenide glasses and films at room temperature, it gave a median of about 0.75 of the measured value, and 0.6 to 1.15 for eight in ten. Most bulk selenides read about 0.7, as did Ge₂Sb₂Te₅, the best-measured film, while one laboratory's films and two Te-rich glasses mostly read high. It followed the changes among bulk Ge–Ga–Se glasses, but among like tellurides it did worse than assuming none. Other temperatures are unchecked, and many such glasses soften or crystallise below 600 K.", "at_300_k_w_per_m_k": 0.158, "along_x_y_and_z_at_300_k_w_per_m_k": [0.17, 0.176, 0.128], "by_temperature_w_per_m_k": {"100 K": 0.143, "150 K": 0.151, "200 K": 0.155, "250 K": 0.157, "300 K": 0.158, "400 K": 0.159, "500 K": 0.159, "600 K": 0.16}}, "notes_on_the_results": {"caution": ["Some or all of this glass's cells have partly unmixed, into domains about as wide as a cell. So the values can depend on the cell's size, and needn't be a uniform glass's."]}, "run_times": ["r²SCAN+rVV10 relaxation, perturbation theory and Allen–Feldman sums in our DFT code (102 atoms): 2,618 s on 16 vCPUs (AMD EPYC)."]}